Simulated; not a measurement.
{"formula": "MgBe2Te3", "space_group": "Cc", "property": "point defect", "of": {"defect": "Li on Mg's site"}, "method": {"name": "DD-RSH-CAM supercell at one k-point, with the atoms held where r²SCAN+rVV10 left them after a search in PBEsol, and corrected for its size", "program": "VASP 6.6.1, with our DFT code for the band gap and the permittivities, and pydefect 0.10.1 for the correction", "known_error": "Four deep acceptors' levels were 0.4 to 1.2 eV deeper than measured."}, "notes": ["Charges from +1 to −1 were calculated, in a supercell of 48 atoms whose images lie 11.0 Å apart. There, at one mean-value k-point, away from Γ, VASP relaxed eight defect structures with PBEsol, and then, with r²SCAN+rVV10, the best at each charge that the defect held. A relaxation stops, often at its first step in the second functional, once it is predicted to gain under 4 meV more in the first or 8 meV in the second, and that gain is counted. One that runs out of steps may have up to 50 meV left. The size correction (after Kumagai and Oba) uses a static permittivity of 8.2 to 8.3 by axis.", "Only the nearest neighbours are listed, so longer bonds may be left out.", "A shallow level's depth isn't the hybrid's own, since the model takes its mass and permittivity from the study in r²SCAN.", "The remaining notes are on the crystal's structure and ground state.", "The gap in r²SCAN+rVV10 is typically 20 to 30% too narrow, by our tests.", "With spin–orbit coupling a gap in r²SCAN+rVV10 is usually too narrow, so it needn't be nearer the real one than the gap without."], "caution": "Some of these results are doubtful; see the notes after them.", "values": {"host_band_gap_eV": 3.09, "stable_charges": [0, -1], "transition_levels": [{"charges": "0/-1", "above_valence_band_eV": 0.09, "below_conduction_band_eV": 3.01, "kind": "shallow acceptor"}]}, "structure": {"cell": {"a": 7.219, "b": 12.614, "c": 7.152, "beta": 108.58}, "sites": [["Mg", "4a", 0, 0.0862, 0], ["Be", "4a", 0.0011, 0.4165, 0.9937], ["Be", "4a", 0.497, 0.2427, 0.9929], ["Te", "4a", 0.3554, 0.3986, 0.0976], ["Te", "4a", 0.3602, 0.233, 0.6262], ["Te", "4a", 0.4034, 0.08, 0.1295]], "relaxed_in": "r²SCAN+rVV10", "starting_structure": "a calculated one from the Alexandria database"}, "ground_state": {"method": "r²SCAN+rVV10", "program": "our DFT code", "energy_above_hull_meV_per_atom": 45, "magnetic_order": "none"}, "notes_on_the_results": {"notes": ["VASP then ran DD-RSH-CAM on two of the defect's structures and on the perfect cell, with the atoms held. Those are the states that were stable in r²SCAN or might become so, and the hybrid hasn't tested any other charge. The valence-band top is the perfect cell's highest level, moved by r²SCAN's step from its k-point to the true top, and the gap of 3.1 eV is DD-RSH-CAM's by our DFT code. These values leave out spin–orbit coupling, which narrows the ground state's gap by 0.26 eV. DD-RSH-CAM's share of exact exchange falls from 100% at short range to 16% at long range, which is the inverse of the crystal's electronic permittivity, and is half way between at 0.4 Å.", "As the Fermi level rises through the gap, the defect's charge goes from 0 to −1. (0/−1) is shallow: no deeper state of its hole was found, and a hydrogen-like model with a calculated band mass of 0.44 free-electron masses binds it by roughly 0.088 eV. No positive state was found to be stable in the gap.", "Counting from the valence-band top, the study from r²SCAN+rVV10's energies, in HSE06's gap of 2.8 eV, has (0/−1) shallow, about 0.088 eV from the valence-band top by a hydrogen-like model.", "At a charge of −1, it has 4 Te at 2.65 to 2.69 Å, where Mg had 4 Te at 2.74 to 2.76 Å.", "In DD-RSH-CAM some of the charge is in a band at a charge of 0, so that state is left out.", "These further numbers aren't settled. A state at a charge of 0 isn't counted, since some of the charge is in a band. If it is counted, then by DD-RSH-CAM's own states, at 0 and −1, (0/−1) lies 0.48 eV above the valence-band top. The energy of so spread a hole depends on the cell. At its one k-point, the perfect crystal's highest filled level lies 0.10 eV below the valence-band top, and the hole gains up to 0.27 eV by exchange with itself."]}, "run_times": {"this_property": ["Our DFT code, r²SCAN DFPT permittivity and Born charges with their ground state (12 atoms, 60 k-points, further k-points of its own for the field's response): 4 s on one H100 GPU.", "Our DFT code, RPA@r²SCAN dielectric matrix at one q-point with its ground state (12 atoms, 3 k-points, 1,287 empty bands, 150 eV screening cutoff): 50 s on 16 vCPUs (AMD EPYC).", "Our DFT code, DD-RSH-CAM single point (12 atoms, 36 k-points): 71 s on 16 vCPUs (AMD EPYC).", "Our DFT code, DD-RSH-CAM's screened stand-in single point with band energies (12 atoms, 36 k-points, bands at 1 k-point): 2.0 min on 16 vCPUs (Intel Xeon).", "Our DFT code, r²SCAN single point, 2 runs (12 atoms): 15 s (36 k-points) and 30 s (135 k-points) on 4 vCPUs (AMD EPYC).", "Our DFT code, r²SCAN single point with band energies (12 atoms, 36 k-points, bands at 79 k-points): 15 s on 16 vCPUs (AMD EPYC).", "Our DFT code, r²SCAN single point with band energies, 2 runs (12 atoms, 36 k-points): 17 s (bands at 8 k-points) and 21 s (bands at 20 k-points) on 4 vCPUs (AMD EPYC).", "Our DFT code, HSE06 single point with band energies (12 atoms, 36 k-points, bands at 1 k-point): 4.2 min on 16 vCPUs (Intel Xeon).", "Our DFT code, r²SCAN single point with band energies (12 atoms, 4×4×4 k-mesh, bands at 4 k-points): 16 s on 4 vCPUs (Intel Xeon 6975P-C).", "Our DFT code, r²SCAN DFPT Γ-point phonons, permittivity and Born charges with their ground state (12 atoms, 60 k-points, further k-points of its own for the field's response): 6.7 min on 4 vCPUs (Intel Xeon Platinum 8488C).", "pydefect, finite-size charge corrections, 8 runs: 2 s each on 4 vCPUs (AMD EPYC), summing to 16 s.", "Its runs, timed or not, include those on the perfect crystal, and the semilocal search for the defect's structures."]}}